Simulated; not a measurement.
{"formula": "La2Ru2Si2B", "space_group": "C2/m", "property": "Bader charges", "method": {"name": "r²SCAN, with Bader's analysis of the density", "program": "our DFT code", "known_error": "In our tests on over 100 crystals, our DFT code's and VASP's mean charges of an element differed by 0.01 e in the median, and by about 0.3 e at most, in perchlorates, where our DFT code's match a calculation with all the electrons."}, "notes": ["A Bader charge is not an oxidation state: in a salt it's usually smaller, and in an alloy it also counts how the atoms share the space.", "Our own script averages the atoms' charges, and gives any maximum of the density on a bond between two like atoms of a non-metal or metalloid to those atoms.", "Electrons between the atoms, as in an electride, count as an atom's unless the density has a maximum there."], "structure": {"cell": {"a": 11.512, "b": 4.251, "c": 7.336, "beta": 130.01}, "sites": [["La", "4i", 0.4394, 0, 0.1847], ["Ru", "4i", 0.204, 0, 0.3141], ["Si", "4i", 0.1823, 0, 0.6168], ["B", "2a", 0, 0, 0]], "relaxed_in": "r²SCAN", "starting_structure": "a calculated one from the Alexandria database"}, "values": {"mean_charges_e": {"La": 1.55, "Ru": -1.1, "Si": -0.21, "B": -0.47}, "mean_basin_volumes_Å3": {"La": 22.1, "Ru": 21.2, "Si": 19.4, "B": 12.1}}, "ground_state": {"method": "r²SCAN", "program": "our DFT code", "energy_above_hull_meV_per_atom": 3, "magnetic_order": "none"}, "run_times": {"this_property": ["Our DFT code, r²SCAN single point with Bader charges (7 atoms, 672 k-points): 16 s on 16 vCPUs (AMD EPYC)."]}}